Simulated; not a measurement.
{"formula": "GdTbO2S", "space_group": "P3m1", "property": "band gap", "method": {"name": "HSE06, without phonons or spin–orbit coupling", "program": "our DFT code", "known_error": "In our tests on crystals other than halides to which it gave 4 to 6 eV, HSE06 missed 14 measured band gaps by 0.4 eV on average, nearly always too narrow, and 28 edges of absorption by as much, either way."}, "notes": ["Whether the gap is direct is judged in the zone of the magnetic cell, which is 4 times as large as the crystal's primitive cell and folds its bands.", "Real 4f levels can lie within the gap, and absorb light below it.", "HSE06 with spin–orbit coupling isn't set up here for magnets.", "The remaining notes are on the crystal's structure and ground state.", "Tb is calculated as trivalent, with its 4f electrons held in the core, so their moment and levels are left out. Its PAW file is pslibrary's, regenerated with an added f projector that was set by agreement with VASP.", "r²SCAN can choose the wrong magnetic order, or give one to a crystal that really has none."], "structure": {"cell": {"a": 3.833, "c": 6.643}, "sites": [["Gd", "1a", 0, 0, 0], ["Tb", "1b", "1/3", "2/3", 0.4356], ["O", "1a", 0, 0, 0.349], ["O", "1b", "1/3", "2/3", 0.0914], ["S", "1c", "2/3", "1/3", 0.7165]], "relaxed_in": "r²SCAN", "starting_structure": "a calculated one from the Open Quantum Materials Database"}, "values": {"band_gap_eV": 4.08, "gap_type": "indirect", "least_direct_gap_eV": 4.26, "band_gap_with_spin_orbit_eV": null}, "ground_state": {"method": "r²SCAN", "program": "our DFT code", "energy_above_hull_meV_per_atom": 1, "band_gap_eV": 3.32, "magnetic_order_without_the_4f_moments_of_Tb": "antiferromagnetic"}, "notes_on_the_results": {"notes": ["The remaining notes are on the crystal's structure and ground state.", "Tb's filled 4f level can really lie above the anions' bands, and narrow the gap greatly. Tb₂O₃'s measured optical gap is 3.8 eV (quoted by Gillen et al., arXiv:1208.0503), while in our test HSE06 gave 5.1 with Tb's 4f shell frozen."]}, "run_times": {"this_property": ["Our DFT code, HSE06 single point with band energies (20 atoms, 18 k-points, bands at 6 k-points, spin-polarised): 10 min on 16 vCPUs (Intel Xeon)."]}}